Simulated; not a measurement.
{"formula": "TaRh2", "space_group": "I4_1/amd", "property": "plasma frequency and Fermi velocity", "method": {"name": "r²SCAN", "program": "The DFT code and BoltzTraP2 26.3.1", "known_error": "In our tests on 28 metals, its plasma frequencies missed the measured ones by 13% in the median and were mostly too high, most of all in the magnets Fe and FeSn, at 1.7 and 2.6 times the measured."}, "notes": ["BoltzTraP2 interpolated the bands from 741 irreducible k-points. The sums over the Fermi surface are at 300 K, without spin–orbit coupling. The plasma frequency is Drude's, unscreened. All electrons are taken to have one mean free path λ, which isn't calculated. Correlations that make electrons heavier are left out."], "structure": {"origin_choice": 2, "cell": {"a": 3.854, "c": 24.055}, "sites": [["Ta", "8e", 0, 0.25, 0.298], ["Rh", "8e", 0, 0.25, 0.1256], ["Rh", "8e", 0, 0.25, 0.7918]], "relaxed_in": "r²SCAN", "starting_structure": "a calculated one from the Alexandria database"}, "values": {"plasma_frequency_eV": 3.32, "rms_fermi_velocity_1e5_m_per_s": 3.71, "resistivity_times_mean_free_path_1e-16_ohm_m2": 18.2, "lowest_plasma_frequency_eV": 2.62, "highest_plasma_frequency_eV": 3.62, "resistivity_times_mean_free_path_along_best_axis_1e-16_ohm_m2": 15.1, "resistivity_times_mean_free_path_along_worst_axis_1e-16_ohm_m2": 30.2}, "ground_state": {"method": "r²SCAN", "program": "dft", "energy_above_hull_meV_per_atom": 0, "magnetic_order": "none"}, "notes_on_the_results": {"notes": ["The plasma frequency is 3.62 eV in the ab plane and 2.62 along c, with a root mean square of 3.32. On their own k-mesh, these sums have 0.46 states per eV and atom at the Fermi level.", "The resistivity times λ is 15.1 × 10⁻¹⁶ Ω m² in the ab plane and 30.2 along c, with a harmonic mean of 18.2."]}, "run_times": {"this_property": ["r²SCAN single point with band energies (12 atoms, 256 k-points, bands at 51 k-points): 11 s on 4 vCPUs (AMD EPYC).", "r²SCAN single point with band energies, 6 runs (12 atoms, 256 k-points): from 15 s (bands at 119 k-points) to 52 s (bands at 741 k-points) on 16 vCPUs, summing to 2.6 min.", "BoltzTraP2, band interpolation and Boltzmann transport, 4 runs (12 atoms, 10 bands): from 5 s (51 irreducible k-points) to 10 s (741 irreducible k-points) on 4 vCPUs (AMD EPYC), summing to 28 s.", "Together these used 44 vCPU-minutes."]}}